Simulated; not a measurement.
{"formula": "CrSi", "space_group": "P4/nmm", "property": "optical response and colour of a metal", "method": {"name": "r²SCAN", "program": "dft", "known_error": "In our tests on 21 metals, its reflectance near 633 nm missed the measured one by 4 percentage points in the median, but by 19 to 28 in copper, TiN and AuAl₂, and in an earlier test by 38 in VN."}, "notes": ["The spectrum is that of independent particles, without local fields or spin–orbit coupling. The free electrons' damping isn't calculated, but taken as 0.1 eV. The transitions between bands are smeared by 0.1 eV, and their lifetimes, which would smooth peaks and dips, are left out.", "A reflectance is a flat surface's at normal incidence, and the colour is that of its mirror reflection in daylight. They and ε are means over polarisations. The film is free-standing and has that mean ε, and the sunlight is AM1.5G. The sphere is far smaller than the wavelength, and a value for a range is a mean over photon energy. The dip is the lowest clear local minimum from 390 to 750 nm, and its place is only rough.", "The lowest plasmon is taken as the first energy at which ε₁ rises through zero with an ε₂ under 2, or under 5 if that zero is sharp. The strongest peak of energy loss can lie far higher. Over 8 eV ε₁ often grazes zero, so the plasmon can be many eV wide, and another zero could have counted. Its energy hasn't been tested against measurement.", "The remaining notes are on the crystal's structure and ground state.", "r²SCAN puts the magnetic metals Cr, Fe and Co too low in energy beside many of their compounds, so one that has been made can seem unstable, most of all where that element is among its competing phases."], "caution": "The crystal's structure or ground state is in some doubt; see the notes after the results.", "structure": {"origin_choice": 2, "cell": {"a": 3.007, "c": 5.116}, "sites": [["Cr", "2c", 0.25, 0.25, 0.1388], ["Si", "2c", 0.25, 0.25, 0.6341]], "relaxed_in": "r²SCAN", "starting_structure": "a calculated one from the Alexandria database"}, "values": {"unscreened_plasma_energy_of_free_electrons_eV": 3.23, "least_unscreened_plasma_energy_over_polarisations_eV": 2.37, "polarisation_of_plasmon_and_onset": "across c", "lowest_plasmon_eV": 21.72, "interband_onset_eV": null, "reflectance_percent": {"450 nm": 41, "550 nm": 46, "633 nm": 54, "650 nm": 55}, "permittivity_at_633_nm": {"ε1": 1.8, "ε2": 17}, "dip_in_reflectance": {"wavelength_nm": 440, "reflectance_percent": 41}, "interband_ε2": {"0.5 eV": 52, "0.75 eV": 45, "1 eV": 39, "1.25 eV": 26, "1.5 eV": 32, "2 eV": 16, "3 eV": 15, "5 eV": 20}, "colour_CIELAB": {"L*": 74, "a*": 3, "b*": 6, "C*": 7}, "sunlight_absorbed_by_an_opaque_piece_percent": 46, "daylight_through_a_10_nm_film_percent": 29, "width_of_hyperbolic_range_eV": 0.0, "absorption_of_a_small_sphere_in_water_um2_per_um3": {"400 to 700 nm": 11, "700 to 1350 nm": 4.1}, "mean_interband_ε2_from_800_to_2500_nm": 37}, "ground_state": {"method": "r²SCAN", "program": "dft", "energy_above_hull_meV_per_atom": 97, "magnetic_order": "none"}, "notes_on_the_results": {"notes": ["The free electrons' plasma energy is 3.23 eV (3.6 across c and 2.4 along c). The plasmon is given for light polarised across c, where the crystal conducts best. That polarisation's ε₁ first rises through zero at 0.61 eV, but with an ε₂ of 49 that is too damped to count as a plasmon. The lowest zero that is sharp, or has little loss, is the plasmon at 21.72 eV.", "Up to 8 eV, the mean ε₂ of the transitions between bands has local peaks of 27 at 3.5 eV and 20 at 5.0 eV. For light polarised across c, the ε₂ of the transitions between bands is already over 1 at 0.3 eV, the lowest energy that is looked at, so no onset is given. A clear window, in which it stays under 1 just above the plasmon, is looked for only where the plasmon lies under 5 eV.", "At 633 nm, by axis, ε is −5.5 + 18i across c and 16 + 13i along c. Depending on the polarisation, it reflects 59% across c and 43% along c, a contrast of 16 points.", "Between 0.5 and 5 eV, a small sphere of it in water absorbs with its most prominent peak at 4.20 eV, where its cross-section for each volume is 30 μm² per μm³ and ε is 1.4 + 11i for the polarisation that absorbs most. The sphere's plasmon needs ε₁ near −3.5 and a small ε₂.", "From 4.12 eV to 5.33 eV, ε₁ is negative for one polarisation and positive for another, and that is the widest of several such stretches. But to count as hyperbolic it has to be larger in size than ε₂ in both, and no such range is 0.05 eV wide. Within that stretch it comes nearest at 5.04 eV, where ε is 5.3 + 22i across c and −3.4 + 15i along c.", "The remaining notes are on the crystal's structure and ground state.", "Another structure of this formula, a measured one (COD 1010034) in space group P2_13, lies 27 meV per atom below the crystal."]}, "run_times": {"this_property": ["r²SCAN single point with independent-particle optics (4 atoms, 1,176 k-points, 294-point k-mesh for the optics, 45 bands, k·p interpolation between the k-points): 25 s on 4 vCPUs (AMD EPYC)."]}}